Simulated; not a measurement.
{"formula": "C10H20F2N2O2Si2", "space_group": "P2_1/c", "property": "refractive index and optical absorption", "method": {"name": "r²SCAN+rVV10 by independent particles, moved to HSE06's gap, without excitons, local fields, phonons or spin–orbit coupling", "program": "dft", "known_error": "In our tests on three crystals of molecules or rare-gas atoms the refractive index was 6 to 9% too high, partly because their relaxed cells are denser than the measured ones."}, "notes": ["Local fields, which are strong in a molecule or a molecular ion, would lower the index most along its bonds, and can halve the birefringence, though they hardly changed a carbonate's.", "The onsets rest on HSE06's gap, which is too narrow in such crystals, and leave out excitons, which lower a real edge and so take back much of that error, or reverse it. In our two tests, that gap lay 0.3 and 0.4 eV above the measured edge of absorption.", "Coordinates of k are in the reciprocal axes of the conventional cell.", "The remaining notes are on the crystal's structure and ground state.", "In a crystal of molecules, the gap in r²SCAN+rVV10 was typically 35 to 45% narrower than by G₀W₀ in our tests."], "caution": "The crystal's structure or ground state is in some doubt; see the notes after the results.", "structure": {"cell": {"a": 6.97, "b": 9.552, "c": 10.264, "beta": 88.34}, "sites": [["N", "4e", 0.0174, 0.0594, 0.1231], ["H", "4e", 0.0615, 0.2469, 0.2218], ["H", "4e", 0.1294, 0.0879, 0.5469], ["H", "4e", 0.1386, 0.096, 0.3039], ["H", "4e", 0.2167, 0.1731, 0.0116], ["H", "4e", 0.325, 0.4952, -0.0332], ["H", "4e", 0.363, 0.666, 0.7619], ["H", "4e", 0.3064, 0.0168, 0.079], ["H", "4e", 0.3621, 0.1026, 0.6107], ["H", "4e", 0.4681, 0.697, 0.6065], ["H", "4e", 0.5322, 0.6988, 0.2414], ["Si", "4e", 0.2122, 0.631, 0.1577], ["C", "4e", 0.0241, 0.1377, 0.2442], ["C", "4e", 0.1528, 0.5095, 0.4073], ["C", "4e", 0.1813, 0.0636, 0.0338], ["C", "4e", 0.2638, 0.468, 0.0627], ["C", "4e", 0.4135, 0.7484, 0.695], ["O", "4e", 0.2923, 0.5208, 0.3285], ["F", "4e", 0.1203, 0.7264, 0.0365]], "relaxed_in": "r²SCAN+rVV10", "starting_structure": "a measured one from the Crystallography Open Database"}, "values": {"refractive_index_at_long_wavelengths": 1.59, "electronic_permittivity": 2.53, "refractive_index_at_589_nm": 1.61, "refractive_index_at_589_nm_by_polarisation": {"along b": 1.56, "at 11° from c": 1.59, "at 13° from a": 1.66}, "birefringence_at_long_wavelengths": 0.094, "birefringence_at_589_nm": 0.103, "abbe_number": 53, "onset_of_direct_absorption_at_1_per_μm_eV": 6.32, "onset_above_band_gap_eV": 0.07, "onset_of_direct_absorption_at_10_per_μm_eV": 6.34, "direct_absorption_at_589_nm_per_μm": 0, "efficiency_of_an_ideal_solar_cell_0.5_μm_thick_by_direct_absorption_percent": 0.0}, "ground_state": {"method": "r²SCAN+rVV10", "program": "dft", "energy_above_hull_meV_per_atom": 235, "magnetic_order": "none"}, "notes_on_the_results": {"notes": ["Every transition is moved up by 1.10 eV, which makes the least direct gap 6.32 eV, as in HSE06. The band gap in HSE06 is 6.25 eV, and without phonons nothing is absorbed between the two.", "The transition across r²SCAN+rVV10's least direct gap, at a point near k = (0.22, 0, 0.34), is weak: its Kane energy 2|p|²/m is 0.88 eV, as a mean over polarisations. The first transition at that point whose mean Kane energy is 1 eV or more lies 0.55 eV higher. But absorption is strong just above that gap, so the transition across the least direct gap doesn't describe the edge.", "Some polarisation reaches 1 per μm at 6.32 eV, and at 6.64 eV all of them do, a spread of 0.32 eV. The first polarisation lies at 16° from a and the last at 4° from c, 80° apart.", "Up to 13 eV, the mean ε₂, smoothed by 0.1 eV, has 5 peaks, of which the lowest in energy and the most prominent are 1.4 at 6.4 eV, 2.1 at 6.9 eV, 0.75 at 7.6 eV and 2.1 at 9.5 eV.", "The remaining notes are on the crystal's structure and ground state.", "The crystal's relaxation moved far from the starting structure.", "Its volume ends 8% smaller and its cell's b ends 8% shorter than in the measured structure from which it began. The calculation leaves out thermal and zero-point expansion."]}, "run_times": {"this_property": ["HSE06 single point with band energies (76 atoms, 12 k-points, bands at 8 k-points): 47 s on 32 vCPUs (Intel Xeon).", "r²SCAN+rVV10 single point with independent-particle optics (76 atoms, 24 k-points, 12-point k-mesh for the optics, 277 bands, k·p interpolation between the k-points): 48 s on 16 vCPUs (Intel Xeon).", "r²SCAN+rVV10 single point with independent-particle optics (76 atoms, 24 k-points, 1 k-point for the optics, 119 empty bands): 29 s on 16 vCPUs (AMD EPYC).", "Together these used 46 vCPU-minutes."]}}